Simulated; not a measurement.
{"property": "core-level binding energies and their shifts (XPS)", "surface": "bare Ir(111)", "species": "C2H2 (acetylene), adsorbed whole. 2 of its C are each bonded to 2 Ir of the surface.", "structure_from": "r²SCAN+rVV10 in our DFT code relaxed it, after a search with a learned potential. It's the lowest structure found in which the adsorbate stays whole, and its reactions, which may lead lower, weren't searched for. In that functional it lies at -3.21 eV from the clean slab and the free adsorbate.", "series": ["Core levels after adsorption of the C2 hydrocarbons on bare Ir(111), changing the order of the C–C bond", "Core levels after adsorption of C2H2 on the close-packed faces of bare metals, changing the metal"], "slab": "The slab was cut from the bulk crystal, with 4 atomic layers. The lowest 2 are held at the bulk's places. Here its cell has 64 Ir, 2 C and 2 H in all, on 1.02 nm², which makes 0.98 of the added species per nm².", "definition": "A binding energy is the energy that takes one electron out of that atom's core shell, with the other electrons relaxed and the nuclei held, as in the main line of an X-ray photoelectron spectrum (XPS). It counts from the Fermi level. For a shift from a gas, the clean face's work function is added. A shift is this line less the other, so that a positive one is a higher binding energy. Its initial-state part is the change in the depth of the shell's Kohn–Sham level without a hole, and its final-state part is the rest, which is negative where the hole is better screened. Satellites, multiplets and vibrations are left out.", "method": "Plane-wave PAW DFT in VASP 6.6.1, in r²SCAN, RPBE and PBEsol, all on that one structure, with a cutoff of 450 eV, real-space projectors, Gaussian smearing of 0.15 eV, a shifted 3×3 mesh, and the Coulomb kernel cut off across the vacuum. The PAW files are Ir, C and H. Each energy is the difference of two self-consistent total energies, with and without the hole (ΔSCF). The hole is spherical and has no spin, and the rest of the core is frozen. The runs have no spin. The electron goes to the Fermi level. Our own classical correction, for a charge and its mirror image with the calculated dipole, takes out the repulsion of the hole's periodic images. Charges are Bader's, from critic2, and count the hole's own. They're only a rough guide to a shift, since a hole makes its atom's basin swell, and the border between two atoms of one element moves easily. So a species' gain of Bader electrons overstates what the hole draws from the slab, most of all where its atom is bonded to the surface. A bond here is a distance within about 0.4 Å of the sum of two covalent radii.", "scale": "The calculation gives only differences, so each functional is made to match one measured line of each element, which no shift depends on: C 1s at 290.84 eV in CH4 gas (as given by Wang and Chong, 2025); Ir 4f7/2 at 60.8 eV from the Fermi level in iridium (as given by the X-Ray Data Booklet).", "known_errors": "Our lab check was on faces of metals, clean and with atoms or small molecules. r²SCAN missed 19 measured shifts of the substrate's own top atoms by 0.07 eV on average, or 20% of their mean size (RPBE by 0.06 eV and PBEsol by 0.06 eV), and by 0.1 at most, and had the right sign in 15 of the 15 of 0.2 eV or more. It missed 34 binding energies by 0.20 eV on average, or 0.05% (RPBE by 0.26 eV and PBEsol by 0.27 eV), and by 0.7 at most. In a change of those from one species or surface to another it missed by 0.29 eV, or 23% of the changes' mean size. That met our own marks. On the molecules by which we chose the PAW files, r²SCAN's shifts differed on average from those of all-electron PySCF, whose whole core relaxes, by 0.05 eV for C (1%; 10 molecules; 0.03 eV in the final-state part alone). No all-electron calculation has tested the frozen core of Ir. In tests on Al, Cu or Ru, a line moved by 0.02 eV on average and 0.07 at most with the holes twice as far apart, at the same coverage (6 holes, in PBEsol); by 0.01 eV on average and 0.02 at most with a finer k-mesh (6 holes, in PBEsol); by 0.04 eV on average and 0.14 at most with a cutoff of 600 eV and exact projectors (6 holes, in r²SCAN). At the top of a tall species the holes' distance moved one by 0.11 eV. No thicker slab of a metal was tested. No shift of a surface species from a free molecule was checked against measurements, and such a one also has the error of the face's vacuum level. The lines are for this coverage, and include the field of the species in the other cells. In three PBEsol tests outside metals, a quarter of the coverage moved a line by 0.14 to 0.37 eV, or 14 to 27% of the species' change to the vacuum level. A line also depends on its structure: bonds 0.02 Å shorter moved one molecule's Hf 4f by 0.22 eV.", "substrate": {"about": "Its own lines are of a hole in a supercell of 64 atoms of the bulk crystal, at the slab's calculated lattice. The scales' crystals have lattices of their own, so even a pure metal's line can differ a little from the one that sets its scale.", "binding_energy_eV": {"Ir 4f7/2": {"r²SCAN": 60.81, "RPBE": 60.81, "PBEsol": 60.81}}, "clean_face's_work_function_eV": {"r²SCAN": 5.56, "RPBE": 5.35, "PBEsol": 5.64}, "work_function_with_the_species_in_r²SCAN_eV": 5.11}, "lines": [{"line": "C 1s", "atom": "C1", "which_is": "C in C2H2, bonded to H and C, and to 2 Ir of the surface", "atoms_like_it_with_itself": 2, "bond_lengths_ang": {"H": [1.09], "C": [1.4], "surface Ir": [2.02, 2.18]}, "height_over_the_clean_face's_outermost_heavy_atom_ang": 1.7, "binding_energy_eV": {"r²SCAN": 283.68, "RPBE": 283.74, "PBEsol": 283.87}, "shifts": [{"from": "free C2H2's C bonded to H and C", "eV": {"r²SCAN": -2.12, "RPBE": -2.2, "PBEsol": -1.95}, "initial-state_part_in_r²SCAN_eV": 2.17, "final-state_part_in_r²SCAN_eV": -4.29}], "in_r²SCAN": {"bader_charge_without_and_with_the_hole_e": [-0.2, -1.1], "species'_gain_of_bader_electrons_with_the_hole": 1.03, "correction_for_the_hole's_images_already_included_eV": 0.0}}, {"line": "Ir 4f7/2", "atom": "Ir2", "which_is": "surface Ir bonded to 9 Ir, and to 2 C of the species", "atoms_like_it_with_itself": 1, "bond_lengths_ang": {"Ir": "2.71 to 2.78", "species C": [2.18, 2.19]}, "height_over_the_clean_face's_outermost_heavy_atom_ang": 0.1, "binding_energy_eV": {"r²SCAN": 60.63, "RPBE": 60.63, "PBEsol": 60.63}, "shifts": [{"from": "the substrate's own line", "eV": {"r²SCAN": -0.18, "RPBE": -0.17, "PBEsol": -0.17}, "initial-state_part_in_r²SCAN_eV": -0.29, "final-state_part_in_r²SCAN_eV": 0.11}], "in_r²SCAN": {"bader_charge_without_and_with_the_hole_e": [0.06, -0.09], "correction_for_the_hole's_images_already_included_eV": 0.0}}, {"line": "Ir 4f7/2", "atom": "Ir3", "which_is": "surface Ir bonded to 9 Ir, and to C of the species", "atoms_like_it_with_itself": 2, "bond_lengths_ang": {"Ir": "2.67 to 2.79", "species C": [2.02]}, "height_over_the_clean_face's_outermost_heavy_atom_ang": 0.1, "binding_energy_eV": {"r²SCAN": 60.6, "RPBE": 60.6, "PBEsol": 60.59}, "shifts": [{"from": "the substrate's own line", "eV": {"r²SCAN": -0.21, "RPBE": -0.21, "PBEsol": -0.22}, "initial-state_part_in_r²SCAN_eV": -0.33, "final-state_part_in_r²SCAN_eV": 0.12}], "in_r²SCAN": {"bader_charge_without_and_with_the_hole_e": [0.07, -0.1], "correction_for_the_hole's_images_already_included_eV": 0.0}}], "agreement_of_the_functionals": {"shifts_whose_sign_they_agree_on": 3, "shifts_whose_sign_they_disagree_on": 0, "their_mean_span": "0.09 eV, or 11% of the shifts' mean size"}, "clean_face's_top_atoms'_binding_energies_in_r²SCAN_eV": ["Ir bonded to 9 Ir, 0.0 Å deep: 60.34", "Ir bonded to 12 Ir, 2.2 Å deep: 60.96"], "structure": {"about": "In Å, with z along the outward normal. The atoms with lines are numbered, and the rest of the species and the slab's nearest atoms follow.", "cell_ang": [[10.844, 0.0, 0.0], [-5.422, 9.391, 0.0], [0.0, 0.0, 20.0]], "atoms": ["C1 0.00 0.00 0.00", "Ir2 0.70 1.35 -1.57", "Ir3 2.10 -1.03 -1.60", "C 1.40 -0.01 0.00", "H 2.02 0.32 0.83", "H -0.62 0.33 0.83", "Ir -0.69 -1.02 -1.61", "Ir 3.42 -3.35 -1.70", "Ir 4.79 -1.01 -1.69", "Ir -0.64 3.70 -1.70", "Ir 2.06 3.70 -1.70", "Ir 0.71 -3.36 -1.70", "Ir 3.41 -0.23 -3.86", "Ir 2.06 -2.57 -3.87", "Ir -2.06 1.38 -1.71", "Ir 3.46 1.37 -1.71", "Ir 0.71 -0.23 -3.86", "Ir -0.64 2.11 -3.86", "Ir 2.05 2.11 -3.86"]}, "run_times": ["the ground state of a slab in VASP, in PBEsol and then RPBE and then r²SCAN (68 atoms): 1,646 s on 16 vCPUs (AMD EPYC).", "a core hole of a slab in VASP, in PBEsol and then RPBE and then r²SCAN, 3 runs (68 atoms): 1,331 to 1,760 s each on 16 vCPUs (AMD EPYC)."]}